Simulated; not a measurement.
{"formula": "Sn3O4", "space_group": "P2_1/c", "property": "point defect", "of": {"defect": "N on O's site", "site": ["O", "4e", 0.0965, 0.1975, 0.7245]}, "method": {"name": "HSE06 supercell at one k-point, with the atoms relaxed from where r²SCAN+rVV10 left them after a search in PBEsol, and corrected for its size, with r²SCAN+rVV10's changes of energy in a larger supercell of 112 atoms", "program": "VASP 6.6.1, with our DFT code for the band gap and the permittivities, and pydefect 0.10.1 for the correction", "known_error": "Only two deep acceptors' levels were checked, which were 0.06 and 0.13 eV deeper than measured; it binds localised holes less deeply than our study in r²SCAN, by up to 2 eV in the widest gaps; those tests had no larger supercell and no relaxation in the hybrid."}, "notes": ["Only the nearest neighbours are listed, so longer bonds may be left out. An element's sites are numbered in the order in which the structure lists them.", "The remaining notes are on the crystal's structure and ground state.", "The gap in r²SCAN+rVV10 is typically 20 to 30% too narrow, by our tests."], "caution": "Some of these results are doubtful; see the notes after them.", "values": {"host_band_gap_eV": 2.51, "stable_charges": [0, -1], "further_charges_may_be_stable": true, "transition_levels": [{"charges": "0/-1", "above_valence_band_eV": 0.69, "below_conduction_band_eV": 1.82}], "capture_of_a_carrier": {"charge_before": 0, "captures": "electron", "zero_phonon_line_eV": 1.82, "relaxation_energy_eV": 0.84, "mean_phonon_energy_meV": 47, "huang_rhys_factor": 18.0, "classical_barrier_to_nonradiative_capture_eV": 0.29, "emission_peak_if_radiative_eV": 0.98, "emission_width_at_300_K_eV": 0.55}}, "structure": {"cell": {"a": 8.142, "b": 4.843, "c": 5.751, "beta": 94.85}, "sites": [["Sn", "2a", 0, 0, 0], ["Sn", "4e", 0.3263, 0.0018, 0.7091], ["O", "4e", 0.0965, 0.1975, 0.7245], ["O", "4e", 0.2313, 0.6802, 0.5028]], "relaxed_in": "r²SCAN+rVV10", "starting_structure": "a calculated one from the Materials Cloud three-dimensional crystals database, as copied in the data set Massive Atomic Diversity"}, "ground_state": {"method": "r²SCAN+rVV10", "program": "our DFT code", "energy_above_hull_meV_per_atom": 25, "magnetic_order": "none"}, "notes_on_the_results": {"notes": ["Charges from +1 to −1 were calculated, in a supercell of 56 atoms whose images lie 9.7 Å apart. There, at one mean-value k-point, away from Γ, VASP relaxed 47 defect structures with PBEsol, and then, with r²SCAN+rVV10, the best at each charge that the defect held. A relaxation stops, often at its first step in the second functional, once it is predicted to gain under 4 meV more in the first or 8 meV in the second, and that gain is counted. One that runs out of steps may have up to 50 meV left. The size correction (after Kumagai and Oba) uses a static permittivity of 10.6 to 11.9 by axis. Each of two sites of O had its own search through the charges. The numbers here are for the site O1, on which the defect costs least in r²SCAN+rVV10, to within 0.05 eV, at a charge of 0.", "VASP then relaxed the perfect cell and four of the defect's structures in HSE06, on the same lattice but without dispersion forces. The perfect cell's atoms moved by up to 0.02 Å, which gained 0.03 eV, and the defect's structures were given the same moves beforehand. The valence-band top is the perfect cell's highest level, moved by r²SCAN's step from its k-point to the true top. The gap of 2.51 eV is HSE06's by our DFT code on r²SCAN's structure, plus the 0.02 eV by which relaxing widened it at the cell's k-point. These values leave out spin–orbit coupling, which hardly changes the ground state's gap.", "With r²SCAN+rVV10, VASP also relaxed the states that are stable or nearly so in a larger supercell, of 112 atoms whose images lie 12.7 Å apart, and corrected them likewise. That changed their energies by −0.02 eV at 0 and 0.00 eV at −1. HSE06 wasn't run in that cell, and its energies at those charges are given the same changes.", "As the Fermi level rises through the gap, the defect's charge goes from 0 to −1. (0/−1) lies 0.69 eV above the valence-band top and 1.82 eV below the conduction-band bottom. No positive state was found to be stable in the gap (but no starting structure put a second hole into the first one's distortion).", "Counting from the valence-band top, the study from r²SCAN+rVV10's energies, in HSE06's gap of 2.49 eV on r²SCAN's structure, has (0/−1) at 0.90 eV. That study's energy at a charge of 0 isn't plain r²SCAN's, whose self-interaction tends to spread a carrier. The trapped hole's energy is taken from its orbital, as calculated in the same structure without that carrier.", "At a charge of −1, it has 3 Sn at 2.02 to 2.05 Å, where O had 3 Sn at 2.06 to 2.10 Å. At a charge of 0, with one unpaired electron and 83% of the atoms' spin on one N, it has 3 Sn at 2.11 to 2.16 Å, where O had 3 Sn at 2.06 to 2.10 Å.", "The defect's own relaxation in HSE06 gained 0.02 eV at +1, 0.02 eV at 0 and 0.01 eV at −1. With self-interaction taken out, the study in r²SCAN traps a hole 0.90 eV from the valence-band top, at a charge of 0. Methods can differ by half an eV or more on such a carrier, even on one structure.", "At a charge of 0 the defect can capture an electron from the conduction-band bottom, which frees 1.82 eV. The atoms then move, by 3.3 amu^½ Å in mass-weighted distance, and give 0.84 eV to phonons, so the emission peaks at 0.98 eV. Of that relaxation, 0.22 eV is the correction for the cell's size, mostly for the ions' polarisation beyond it. The motion and its forces are only those within the cell. By the forces that set off that motion, the phonons' mean energy is 47 meV, and so the Huang–Rhys factor is 18. That makes the band 0.47 eV wide at half its height in the cold, and 0.55 eV at 300 K. The two states' parabolas cross 0.29 eV up, which is the classical barrier to capture without light. Any error in HSE06's gap passes into these energies. Stiff modes rule the phonons' mean energy, so the Huang–Rhys factor is a lower bound. In our one test, HSE06 put the emission of C in GaN 0.6 eV too low.", "The levels on the other site are only for information, and are from r²SCAN+rVV10's energies in the first supercell, counted from HSE06's valence-band top. On O2 it costs 0.13 eV less in mid-gap, and has (0/−1) at 0.70 eV.", "HSE06 often makes so wide a gap too narrow, by a few tenths of an eV or, in the widest, by over 2 eV, so levels may lie further from one edge or both than is given, and one just inside the true gap may be missed."]}, "run_times": {"this_property": ["Our DFT code, r²SCAN single point, 2 runs (14 atoms): 6 s (48 k-points) and 15 s (160 k-points) on 4 vCPUs.", "Our DFT code, r²SCAN single point with band energies, 4 runs (14 atoms): from 7 s (48 k-points, bands at 24 k-points) to 20 s (48 k-points, bands at 97 k-points) on 4 vCPUs, summing to 46 s.", "Our DFT code, HSE06 single point with band energies (14 atoms, 48 k-points, bands at 7 k-points): 1.8 min on 16 vCPUs (AMD EPYC).", "Our DFT code, r²SCAN DFPT Γ-point phonons, permittivity and Born charges with their ground state (14 atoms, 72 k-points, further k-points of its own for the field's response): 45 s on 16 vCPUs (AMD EPYC).", "pydefect, finite-size charge corrections, 72 runs: 2 to 5 s each on 4 vCPUs (AMD EPYC), summing to 3.4 min.", "Its runs, timed or not, include those on the perfect crystal, and the semilocal search for the defect's structures."]}}